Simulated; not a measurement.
{"formula": "Ba2Lu2O5", "space_group": "Ima2", "property": "Seebeck coefficient against doping and temperature", "of": {"carriers": "holes"}, "method": {"name": "Boltzmann equation at a constant relaxation time, on r²SCAN's bands with spin–orbit coupling", "program": "The DFT code and BoltzTraP2 26.3.1", "known_error": "In our only tests with gaps over 1 eV in r²SCAN, on three oxides and TiCoSb, whose gaps reach 2.2 eV, it fell short of all 14 measured coefficients, typically by a third. Our checks add no k-points between the lines that a note describes, so a value can occasionally be off by several times what they show, above all where many bands cross near an edge, as in a supercell."}, "notes": ["r²SCAN puts lutetium's filled 4f level too high, which may make the holes too heavy. In our tests on 66 wide-gap oxides of Lu, their conductivity mass in r²SCAN was typically 1.5 times that on HSE06's bands, and in 20 it was over twice that.", "Each mass is that of one parabolic band with as many holes and the same conductivity or Seebeck coefficient.", "While one sign of carrier conducts, the coefficient depends on how the relaxation time changes with energy, and not on its length. The second set of values has scattering in proportion to the density of states, which in doped crystals missed measurements by more, nearly always falling short, and sometimes had the wrong sign.", "Doping only moves the Fermi level in the static crystal's bands, which is crude at 10²¹ per cm³. Phonon drag and polarons are left out, and whether the crystal can be so doped or so heated isn't calculated.", "The remaining notes are on the crystal's structure and ground state.", "The gap in r²SCAN is typically 20 to 30% too narrow, by our tests."], "caution": "Some of these results are doubtful; see the notes after them.", "structure": {"cell": {"a": 16.55, "b": 6.312, "c": 6.132}, "sites": [["Ba", "8c", 0.1071, 0.0222, 0], ["Lu", "4a", 0, 0, 0.4933], ["Lu", "4b", 0.25, 0.5691, 0.0316], ["O", "4b", 0.25, 0.6412, 0.3651], ["O", "8c", 0.0113, 0.7456, 0.2461], ["O", "8c", 0.1373, 0.0642, 0.4721]], "relaxed_in": "r²SCAN", "starting_structure": "a calculated one from the Open Quantum Materials Database"}, "values": {"net_doping_per_cm3": [1e+18, 1e+19, 1e+20, 1e+21], "seebeck_coefficient_microvolt_per_K": {"300 K": [576, 378, 185, 72], "600 K": [674, 476, 282, 126], "900 K": [733, 535, 339, 159]}, "seebeck_coefficient_with_scattering_by_density_of_states_microvolt_per_K": {"300 K": [550, 352, 155, 24], "600 K": [619, 421, 225, 66], "900 K": [671, 473, 276, 103]}, "seebeck_coefficient_by_axis_microvolt_per_K": {"a": {"300 K": [773, 578, 395, 117], "600 K": [812, 613, 409, 169], "900 K": [817, 618, 417, 202]}, "b": {"300 K": [585, 387, 196, 82], "600 K": [691, 493, 300, 138], "900 K": [749, 551, 354, 170]}, "c": {"300 K": [570, 372, 178, 62], "600 K": [660, 462, 268, 113], "900 K": [718, 520, 324, 147]}}, "conductivity_over_relaxation_time_1e18_per_ohm_m_s": {"300 K": [0.021, 0.21, 2.0, 16], "600 K": [0.018, 0.18, 1.7, 15], "900 K": [0.016, 0.16, 1.5, 14]}, "conductivity_over_relaxation_time_by_axis_1e18_per_ohm_m_s": {"a": {"300 K": [1.6e-05, 0.00017, 0.0021, 0.12], "600 K": [6.1e-05, 0.00062, 0.0068, 0.12], "900 K": [9e-05, 0.0009, 0.0093, 0.11]}, "b": {"300 K": [0.025, 0.25, 2.4, 23], "600 K": [0.024, 0.24, 2.4, 23], "900 K": [0.023, 0.23, 2.3, 22]}, "c": {"300 K": [0.038, 0.38, 3.5, 24], "600 K": [0.03, 0.29, 2.8, 22], "900 K": [0.024, 0.24, 2.4, 20]}}, "fermi_level_below_the_valence_band_top_eV": {"300 K": [-0.12, -0.06, 0.01, 0.15], "600 K": [-0.29, -0.17, -0.04, 0.13], "900 K": [-0.48, -0.3, -0.12, 0.1]}, "conductivity_mass_in_electron_masses": {"300 K": [1.3, 1.4, 1.4, 1.8], "600 K": [1.6, 1.6, 1.6, 1.9], "900 K": [1.8, 1.8, 1.8, 2.0]}, "seebeck_mass_in_electron_masses": {"300 K": [1.9, 1.9, 1.8, 2.5], "600 K": [2.0, 2.0, 2.1, 2.4], "900 K": [2.1, 2.1, 2.1, 2.2]}, "highest_power_factor_over_relaxation_time_1e10_W_per_m_K2_s": {"300 K": 8.1, "600 K": 24, "900 K": 35}, "doping_at_that_power_factor_per_cm3": {"300 K": 1e+21, "600 K": 1e+21, "900 K": 1e+21}, "seebeck_coefficient_at_that_power_factor_microvolt_per_K": {"300 K": 72, "600 K": 126, "900 K": 159}, "with_a_coefficient_of_at_least_100_microvolt_per_K": {"highest_power_factor_over_relaxation_time_1e10_W_per_m_K2_s": {"300 K": 7.0}, "doping_at_that_power_factor_per_cm3": {"300 K": 1e+20}, "seebeck_coefficient_at_that_power_factor_microvolt_per_K": {"300 K": 159}}, "gap_of_these_bands_eV": 2.5}, "ground_state": {"method": "r²SCAN", "program": "dft", "energy_above_hull_meV_per_atom": 36, "magnetic_order": "none"}, "notes_on_the_results": {"notes": ["The bands have a gap of 2.50 eV, against a gap of 2.61 eV without spin–orbit coupling.", "Within 0.3 eV of their top, the valence bands have maxima at Γ (one valley) and at the zone-boundary point k = (1, 0, 0) (one valley, 0.13 eV lower). Here k is in the reciprocal axes of the conventional cell. Valleys with a barrier of under 15 meV between them count as one. Where two bands cross, the interpolation can make the crossing look like a valley.", "The sums count the calculated bands' states within 1.2 eV of the band edges, with BoltzTraP2's limit on the Fermi function's argument (fd._FD_XMAX) set to 60. For the second set, our script finds the mean squared velocity at each energy in bins of 0.005 meV, on up to eight randomly shifted k-meshes.", "BoltzTraP2 interpolated the bands from 190 k-points that symmetry leaves distinct, and misses further points near the edges by about 1 meV. The crystal's lattice planes lie up to 8.3 Å apart, so each k-point near a band edge was put on a line of 16 across the zone, at right angles to those planes. As a check, the sums were repeated with lines of half as many, and with a Fourier series that is smoother from one line to the next, each time with other random shifts. That changes the given tables of Seebeck coefficients and conductivities by 3% or less, with a coefficient's size taken as at least 86 μV/K and at most 500.", "The values without an axis are for grains of all orientations side by side. It can conduct under 5% as well along a as it does at best, so the coefficient there is of little use.", "The highest power factor is sought among the dopings of 10¹⁷ to 10²¹ per cm³ that give the coefficient the carriers' own sign, and leave the Fermi level within 0.5 eV of the gap. At 300, 600 and 900 K it is still rising at one of those limits. At 300 K its coefficient is under 100 μV/K in size, so the carriers' own conduction of heat would leave a poor thermoelectric.", "The remaining notes are on the crystal's structure and ground state.", "Another structure of this formula, one built by analogy in space group Pbam, lies 6 meV per atom below the crystal."]}, "run_times": {"this_property": ["r²SCAN+SOC single point with band energies, 3 runs (18 atoms, 32 k-points): from 32 s (bands at 26 k-points) to 71 s (bands at 68 k-points) on 16 vCPUs (AMD EPYC), summing to 2.3 min.", "r²SCAN+SOC single point with band energies (18 atoms, 32 k-points, bands at 109 k-points): 2.8 min on 16 vCPUs (Intel Xeon).", "BoltzTraP2, band interpolation and Boltzmann transport, 3 runs (18 atoms, 28 bands): from 36 s to 44 s (both of those: 190 irreducible k-points) on 4 vCPUs (AMD EPYC), summing to 2.0 min.", "BoltzTraP2, band interpolation and search for valleys (18 atoms, 28 bands, 87 irreducible k-points): 3 s on 4 vCPUs (AMD EPYC).", "Together these used 90 vCPU-minutes."]}}